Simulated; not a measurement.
{"formula": "MgZr6Sb2", "space_group": "P-62m", "property": "Mössbauer parameters", "of": {"nucleus": "121Sb"}, "method": {"name": "r²SCAN", "program": "dft", "known_error": "In our tests its isomer shifts missed 16 measured ones by 0.5 mm/s on average, and its quadrupole couplings missed 83 measured ones of various elements, three of them Sb's, by 10% in the median."}, "notes": ["The parameters are for atoms at rest. Velocities are for the γ ray of 37.13 keV. The coupling is eQVzz, for the ground level's tabulated quadrupole moment Q of −543 mb (Stone, IAEA, INDC(NDS)-0833, 2021).", "The isomer shift is against InSb, from the density at the nucleus by a straight line that is fitted to the measured shifts of 16 sites. In our tests that line put InSb itself at +0.47 mm/s, and not at zero. How well it ranks similar crystals hasn't been tested.", "Spin–orbit coupling is left out, which can move the gradients at and beside Sb. In our tests it moved some heavy elements' by next to nothing, and Bi's in Bi₂Se₃ by over half."], "values": {"sites": {"Sb": {"isomer_shift_mm_per_s": 2.13, "quadrupole_coupling_mm_per_s": -2.24, "Vzz_1e21_V_per_m2": 5.11, "asymmetry": 0, "Vzz_axis": "along c"}}}, "structure": {"cell": {"a": 7.75, "c": 3.931}, "sites": [["Mg", "1a", 0, 0, 0], ["Zr", "3f", 0.4092, 0, 0], ["Zr", "3g", 0.7492, 0, 0.5], ["Sb", "2d", "1/3", "2/3", 0.5]], "relaxed_in": "r²SCAN", "starting_structure": "a calculated one from the Alexandria database"}, "ground_state": {"method": "r²SCAN", "program": "dft", "energy_above_hull_meV_per_atom": 94, "magnetic_order": "none"}, "notes_on_the_results": {"notes": ["By Löwdin's projections, Sb's valence shell holds 1.49 s and 3.81 p electrons, of which the p orbital along the axis of Vzz holds 1.24 electrons, and the two across it 1.29 each on average. These counts move charge from anions to cations, so they compare only between sites with like neighbours, and to about 0.03 electron. In our tests an imbalance of under 0.2 electron followed the gradient poorly. In a few test crystals an s electron was worth about −19 mm/s of shift, and a p electron +1."]}, "run_times": {"this_property": ["r²SCAN single point with electric field gradients (9 atoms, 2,541 k-points): 29 s on 16 vCPUs (Intel Xeon).", "r²SCAN single point with electric field gradients (9 atoms, 1,024 k-points): 49 s on 4 vCPUs (Intel Xeon).", "r²SCAN single point (9 atoms, 637 k-points): 55 s on 4 vCPUs (Intel Xeon).", "Together these used 15 vCPU-minutes."]}}